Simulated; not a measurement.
{"formula": "HgSn4Br8", "space_group": "C2/m", "property": "relaxed structure and formation energy", "method": {"name": "r²SCAN+rVV10", "program": "our DFT code", "known_error": "On crystals of molecules or chains in our tests, it missed measured formation enthalpies by 0.07 eV per atom and volumes by 3% on average. Its competing phases and elements may have used any of our builds. Put on one zero, their energies agreed within 0.13 meV per atom in nine of ten, but about one magnetic run in fifty ended in another state."}, "notes": ["The values with spin–orbit coupling rest on a further run, with no atom moved. All the others leave it out. In our tests on six compounds, our DFT code and VASP differed by 0.01 eV per atom on average in the coupling's effect on the formation energy.", "The hull is built from a list of measured and predicted phases of these elements, in the same method. Most of those were relaxed by a learned potential and then loosely by DFT, which in a few left the potential's cell as it was.", "A label such as Sn1 counts that element's sites, in the structure's order.", "The gap of a halide in r²SCAN+rVV10 is typically 25 to 35% too narrow, by our tests."], "caution": "Some of these results are doubtful; see the notes after them.", "values": {"formation_energy_eV_per_atom": -0.703, "energy_above_hull_meV_per_atom": 65, "cohesive_energy_eV_per_atom": 2.74, "band_gap_eV": 2.28, "gap_is_direct": false, "least_direct_gap_eV": 2.32, "density_g_per_cm3": 4.89, "volume_Å3_per_atom": 34.32, "magnetic_order": "none", "formation_energy_with_spin_orbit_eV_per_atom": -0.686, "band_gap_with_spin_orbit_eV": 2.21, "least_direct_gap_with_spin_orbit_eV": 2.25, "dimensions_of_bonding": 1, "is_polar": false, "nearest_neighbours_Å": {"Sn–Br": 2.74, "Hg–Br": 3.97}, "neighbours": {"Hg": "6 Br (2 at 3.97 and 4 at 4.04 Å)", "Sn1": "5 Br (1 at 2.76, 2 at 2.81 and 2 at 3.15 Å) [1 more Br at 3.66 Å]", "Sn2": "5 Br (1 at 2.74, 2 at 2.86 and 2 at 3.16 Å) [1 more Br at 3.54 Å]", "Br1": "2 Sn at 2.86 Å (96° apart) and 1 Hg at 3.97 Å", "Br2": "3 Sn (1 at 2.74 and 2 at 3.16 Å) and 2 Hg at 4.04 Å", "Br3": "3 Sn (1 at 2.76 and 2 at 3.15 Å)", "Br4": "2 Sn at 2.81 Å (98° apart)"}, "lowest_mixture_of_other_formulas": [{"formula": "SnBr2", "space_group": "Pnma", "share_of_atoms": 0.923, "formation_energy_eV_per_atom": -0.832, "structure_is_from": "the Materials Project"}, {"formula": "Hg", "share_of_atoms": 0.077}], "energy_above_that_mixture_meV_per_atom": 65}, "structure": {"cell": {"a": 19.804, "b": 4.254, "c": 12.074, "beta": 118.66}, "sites": [["Hg", "2a", 0, 0, 0], ["Sn", "4i", 0.1331, 0, 0.3857], ["Sn", "4i", 0.3146, 0, 0.1858], ["Br", "4i", 0.0768, 0, 0.7505], ["Br", "4i", 0.3163, 0, 0.9604], ["Br", "4i", 0.2541, 0, 0.6295], ["Br", "4i", 0.4172, 0, 0.52]], "relaxed_in": "r²SCAN+rVV10", "before_relaxation": {"source": "a calculated one from the Alexandria database", "space_group": "C2/m", "cell": {"a": 21.4, "b": 4.376, "c": 14.544, "beta": 130.16}, "sites": [["Hg", "2a", 0, 0, 0], ["Sn", "4i", 0.1467, 0, 0.4623], ["Sn", "4i", 0.3381, 0, 0.17], ["Br", "4i", 0.0456, 0, 0.7603], ["Br", "4i", 0.2935, 0, 0.9361], ["Br", "4i", 0.3213, 0, 0.6532], ["Br", "4i", 0.367, 0, 0.4154]]}}, "notes_on_the_results": {"notes": ["DFT reaches this structure both by itself and after a learned potential has taken the relaxation's first steps. No distortion of lower symmetry was looked for, except any that an order of spins or orbitals brings, so the crystal may be unstable against one.", "The crystal's relaxation moved far from the starting structure.", "Through its 6 Br, Hg shares edges with 2 Hg and 6 Sn, and corners with 4 Sn. Through its 5 Br, Sn1 shares edges with 4 Sn. Through its 5 Br, Sn2 shares edges with 3 Hg and 4 Sn, and corners with 2 Hg.", "The strongest bonds, judged by their lengths, form chains and single Hg atoms, and the shortest contact between those is Sn–Br at 3.16 Å. That joins two of one kind of part, and not parts of different kinds.", "The formation energy is relative to solid Hg, grey Sn and solid Br₂.", "Another structure of this formula, one from Alexandria in space group C2/m too, lies 4 meV per atom below the crystal, which counts as a tie, and has nearly the same volume.", "No moments survive from a start with parallel spins.", "The band gap is indirect, from Γ to the zone-boundary point k = (1, 0, −0.5). The least direct gap lies at the zone-boundary point k = (1, 0, −0.5). Here k is in the reciprocal axes of the conventional cell."]}, "run_times": {"relaxation_and_ground_state": ["The learned potential PET-MAD, first guess at the structure, which DFT may not use (13 atoms): 11 s on 4 vCPUs (AMD EPYC).", "Our DFT code, r²SCAN+rVV10 single point, 3 runs (13 atoms, 24 k-points): from 15 s to 39 s (spin-polarised) on 4 vCPUs (Intel Xeon), summing to 73 s.", "Our DFT code, r²SCAN+rVV10 relaxation, 5 runs (13 atoms): from 6 s (24 k-points, 2 steps) to 20 s (24 k-points, 16 steps) on 16 vCPUs (Intel Xeon), summing to 61 s.", "Our DFT code, r²SCAN+rVV10 single point with band energies, 2 runs (13 atoms, 24 k-points): 8 s (bands at 28 k-points) and 9 s (bands at 58 k-points) on 16 vCPUs (Intel Xeon).", "Our DFT code, r²SCAN+rVV10+SOC single point with band energies (13 atoms, 24 k-points, bands at 11 k-points): 7 s on 16 vCPUs (AMD EPYC).", "Together these used 28 vCPU-minutes."]}}